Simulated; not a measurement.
{"formula": "La2Rh2Sn", "space_group": "Immm", "property": "orbital make-up of the electronic states", "method": {"name": "r²SCAN, with Löwdin's projections of the states", "program": "our DFT code", "known_error": "In our tests on 61 crystals, our DFT code and VASP agreed within 0.05 eV on a centre and 1 point on a share nine times in ten, but another choice of orbitals often changes a share by 10 to 60% of itself, and typically moves a centre by 0.1 eV, or by 0.3 for an early metal's d and 0.7 for a metal's p."}, "notes": ["Our DFT code projects the states on free atoms' orbitals, made orthogonal by Löwdin's method, and our own script averages over energy, so counts and shares are approximate.", "A shell's centre is the mean energy of the middle 80% of its filled states, over all its element's atoms, and its marks are the means around their 10% and 90% points. Its count includes its share of the bonds, so a formally empty shell has one too.", "Energies are from the Fermi level, and states are counted down to −12 eV, or −17 for La 5d, Sn 5s and Sn 5p. A shell may have gaps between its marks, so its centre is a mean and needn't be a level. Weight in a distant band can pull a mark far out, and the centre too.", "Densities of states are of both spins, and are converged to about 5%, except beside narrow peaks and in dips. Those at the Fermi level are averaged over about 0.1 eV, so beside a steep edge they take in its tail.", "The rest of the states lies in shells that aren't named, such as most elements' outer s, or in no orbital, as between the atoms. Most metals' empty p shells aren't projected on, so their neighbours' counts and shares take in part of that weight.", "The d shell of La is wide enough to take in part of the neighbours' states, so its weight in the filled states and at the Fermi level can be too high.", "The f shell of La is empty in the free atom, so its count is mixed in from other states, and its weight in the filled states and at the Fermi level depends much on the projection.", "These states are calculated without spin–orbit coupling, which would split Sn 5p."], "caution": "The crystal's structure or ground state is in some doubt; see the notes after the results.", "structure": {"cell": {"a": 4.54, "b": 5.965, "c": 8.665}, "sites": [["La", "4i", 0, 0, 0.2946], ["Rh", "4g", 0, 0.2661, 0], ["Sn", "2b", 0, 0.5, 0.5]], "relaxed_in": "r²SCAN", "starting_structure": "a calculated one from the Alexandria database"}, "values": {"filled_shells": {"La 5d": {"electrons_per_atom": 2.1, "centre_eV": -2.25, "lower_mark_eV": -5.2, "upper_mark_eV": -0.4}, "La 4f": {"electrons_per_atom": 0.2, "centre_eV": -1.63, "lower_mark_eV": -3.2, "upper_mark_eV": -0.3}, "Rh 4d": {"electrons_per_atom": 8.4, "centre_eV": -2.18, "lower_mark_eV": -3.4, "upper_mark_eV": -0.9}, "Sn 5s": {"electrons_per_atom": 1.3, "centre_eV": -7.8, "lower_mark_eV": -8.1, "upper_mark_eV": -4.4}, "Sn 5p": {"electrons_per_atom": 2.7, "centre_eV": -2.58, "lower_mark_eV": -4.1, "upper_mark_eV": -0.4}}, "states_at_the_fermi_level_per_eV_per_atom": 0.82, "mean_states_per_eV_per_atom_in_ranges_from_the_fermi_level": {"−1.5 to 0 eV": 0.87, "−0.3 to 0 eV": 0.71, "0 to 0.3 eV": 0.74, "0 to 1.5 eV": 0.67}, "shares_at_the_fermi_level_percent": {"Rh 4d": 32, "La 5d": 31, "Sn 5p": 22, "La 4f": 5, "Sn 5s": 1, "the rest": 9}, "states_at_the_fermi_level_per_eV_per_atom_of_its_element": {"La 5d": 0.63, "La 4f": 0.1, "Rh 4d": 0.65, "Sn 5s": 0.05, "Sn 5p": 0.91}}, "ground_state": {"method": "r²SCAN", "program": "our DFT code", "energy_above_hull_meV_per_atom": 36, "magnetic_order": "none"}, "notes_on_the_results": {"notes": ["Within 1.5 eV of the Fermi level the density of states, per eV and atom and averaged over about 0.1 eV, is highest (1.24) at −1.25 eV. Within 1.5 eV of the Fermi level it is lowest (0.41) at +0.55 eV.", "The remaining notes are on the crystal's structure and ground state.", "Another structure of this formula, one from Alexandria in space group C2/c, lies 30 meV per atom below the crystal."]}, "run_times": {"this_property": ["Our DFT code, r²SCAN single point with density of states (5 atoms, 10×10×10 k-mesh, 18×18×18 k-mesh for the density of states): 18 s on 16 vCPUs (AMD EPYC)."]}}